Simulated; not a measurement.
{"formula": "Pt2Ge", "space_group": "I4/mmm", "property": "band gap", "method": {"name": "HSE06, without phonons or spin–orbit coupling", "program": "dft", "known_error": "In our tests HSE06 closed several narrow gaps, of up to 0.3 eV, and an optical one of 0.75 eV. A zero can also be false where the real crystal has a lower symmetry."}, "values": {"band_gap_eV": 0.0, "band_gap_with_spin_orbit_eV": null}, "structure": {"cell": {"a": 3.971, "c": 6.32}, "sites": [["Pt", "4d", 0, 0.5, 0.25], ["Ge", "2a", 0, 0, 0]], "relaxed_in": "r²SCAN", "starting_structure": "a calculated one from the Alexandria database"}, "ground_state": {"method": "r²SCAN", "program": "dft", "energy_above_hull_meV_per_atom": 0, "band_gap_eV": 0.0, "band_gap_with_spin_orbit_eV": 0.0, "magnetic_order": "none"}, "notes_on_the_results": {"notes": ["HSE06 with spin–orbit coupling wasn't run, since so plain a metal would have no gap with it either."]}, "run_times": {"this_property": ["HSE06 single point with band energies (3 atoms, 7×7×7 k-mesh, bands at 10 k-points): 56 s on 16 vCPUs (AMD EPYC)."]}}